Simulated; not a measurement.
{"formula": "Ni2Rh9Pt", "space_group": "P4/mmm", "property": "Bader charges", "method": {"name": "r²SCAN, with Bader's analysis of the density", "program": "our DFT code", "known_error": "In our tests on over 100 crystals, our DFT code's and VASP's mean charges of an element differed by 0.01 e in the median, and by about 0.3 e at most, in perchlorates, where our DFT code's match a calculation with all the electrons."}, "notes": ["Sites are numbered by element in the order of the structure's list, and are given only where an element's atoms differ by 0.05 e or more.", "A Bader charge is not an oxidation state: in a salt it's usually smaller, and in an alloy it also counts how the atoms share the space.", "Our own script averages the atoms' charges, and gives any maximum of the density on a bond between two like atoms of a non-metal or metalloid to those atoms.", "Electrons between the atoms, as in an electride, count as an atom's unless the density has a maximum there.", "The values leave out spin–orbit coupling.", "The remaining notes are on the crystal's structure and ground state.", "r²SCAN can give a metal moments that are too large, or that the real one lacks, and can choose the wrong order."], "caution": "The crystal's structure or ground state is in some doubt; see the notes after the results.", "values": {"mean_charges_e": {"Ni": 0.27, "Rh": -0.03, "Pt": -0.3}, "charges_of_unlike_sites_e": {"Rh1": 0.07, "Rh2": -0.1, "Rh3": -0.07, "Rh4": 0.01}, "mean_basin_volumes_Å3": {"Ni": 10.4, "Rh": 13.9, "Pt": 15.6}}, "structure": {"cell": {"a": 3.782, "c": 11.313}, "sites": [["Ni", "2g", 0, 0, 0.3362], ["Rh", "1c", 0.5, 0.5, 0], ["Rh", "2e", 0, 0.5, 0.5], ["Rh", "2h", 0.5, 0.5, 0.3359], ["Rh", "4i", 0, 0.5, 0.1727], ["Pt", "1a", 0, 0, 0]], "relaxed_in": "r²SCAN", "starting_structure": "a calculated one from the Alexandria database"}, "ground_state": {"method": "r²SCAN", "program": "our DFT code", "energy_above_hull_meV_per_atom": 41, "magnetic_order": "antiferromagnetic", "kind_of_order_is_decided_in_this_method": false}, "notes_on_the_results": {"notes": ["The remaining notes are on the crystal's structure and ground state.", "The magnetic order is undecided, since the lowest states are too close to rank with confidence."]}, "run_times": {"this_property": ["Our DFT code, r²SCAN single point with Bader charges (24 atoms, 324 k-points, spin-polarised): 67 s on 16 vCPUs (Intel Xeon)."]}}